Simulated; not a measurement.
{"property": "binding of a point defect to a dislocation", "host": "Si", "host_structure": "diamond-cubic", "dislocation": "Frank partial of interstitial type", "burgers_vector": "1/3⟨111⟩, 3.14 Å long", "line": "⟨110⟩", "fault_plane": "{111}", "form": "5/7 ring, with every atom fourfold (rings as seen along the line)", "defect": "B in place of Si", "series": ["Substitutes for Si, and its vacancy, at the Frank partial of interstitial type in Si, by defect", "B in place of Si at the dislocations of Si, by dislocation", "Substitutional B at the Frank partial of interstitial type in diamond-cubic elements, by host"], "definition": "The defect's energy in the perfect crystal less that at its best place found at the core, each over the same cell without it, so that a positive value means attraction. The defect is defined by the atoms added and removed, and may take any shape. The main value has the Fermi level at the middle of each method's own gap, and on each side the charge that HSE06 makes stable there, among those found. The cores' own bands keep their filling.", "cell": "A periodic cell of 624 atoms, 15.4 Å long along the line, has two straight dislocations of opposite sign, joined by a ribbon of extrinsic stacking fault. Each lies 19 Å from the nearest other, and the cell was strained to cancel its mean stress, except along the line. One dislocation takes the defect.", "method": "Plane-wave PAW DFT in our DFT code, at 0 K, with no vibrations or spin–orbit coupling. Every run has a cutoff of 330 eV (the middle of its fade, and below the program's default for many elements) and Gaussian smearing of 0.01 eV. r²SCAN relaxed the structures, at its own lattice. The values in HSE06 and a dielectric-dependent r²SCAN hybrid (8.5% exact exchange, which is 1/ε∞ in r²SCAN) are single points on those. Each supercell's energy follows our DFT code's search for lower electronic states, magnetic ones included. The reference is a perfect supercell of 576 atoms with the same length along the line. Forces are under 0.02 eV/Å, at the k-point (¼, ¼, ¼). Charged cells have Kumagai and Oba's correction, with r²SCAN's static permittivity (a mean of 11.7), and the two cells are aligned by the potential at the atoms farthest from the cores. A charge counts only where our own test finds its carriers bound to the defect, and not spread through the cell or along a core. A carrier that only a hybrid's own relaxation would trap is missed.", "search": "At the core the learned potential PET-MAD made 66 relaxations, from unlike sites and from random leaps. At each charge of the main search another learned potential relaxed 46 starts. DFT relaxed 11 structures: the lowest of those and some sites picked for their strain or bonding, and at other charges its own lowest and some with a bond opened. The perfect crystal was searched likewise, with 3 in DFT.", "known_errors": "This kind of calculation missed its small check against measurements. In Si, r²SCAN binds neutral O 44% and neutral B 90% more strongly than measured, and neutral Au 53% more weakly, though measurements average over sites. A weaker check of sites, mostly against images of nitride alloys, passed with 9 of 10: in eight cases in GaN, AlN and diamond (four from one experiment) r²SCAN puts the solute on the observed side of the core, as its size alone would, and in GaN it picks the dislocation that gathers more Al, but not the one that gathers more Mg. Binding energies in other hosts, and the charge levels, are unchecked. In 15 repeats, a cell with 1.8 times the atoms changed r²SCAN's binding by 0.025 eV (3%) on average, and by up to 0.08 eV (20%) for a charged dopant in GaAs. In 5, a longer line changed it by 0.016 eV (1%) on average. In 29 random cases, two searches from different seeds, one twice as wide and neither with exchanges of atoms, gave main values within 0.05 eV in 25. For a vacancy and an interstitial in SiC they differed by 0.6 and 0.7 eV (19 and 66%). In 6 cases the energy at some charge differed by over 0.1 eV, so the other charges and the levels are less sure. On 67 bindings in 14 semiconductors, r²SCAN in VASP differed by 0.024 eV (2%) on average, and at most by 0.18 eV (43%), for Cu in InP. That leaves out five in which VASP ended in another spin state, and those in which it gave no value. In 58 tests of r²SCAN, PBEsol and RPBE on small cells, these settings gave forces within 0.5% of those at 600 eV with the default cores.", "doubts": ["Some of these results are doubtful; see the notes after them."], "charge": {"at_the_core": -1, "in_the_perfect_crystal": -1}, "binding_energy_eV": {"r²SCAN": 0.71, "HSE06": 0.71, "dielectric-dependent r²SCAN hybrid": 0.72}, "agreement": "All find attraction. They span 0.01 eV, or 1% of their mean size.", "by_charge": {"+1": {"r²SCAN at the core": "leaves holes in a band", "r²SCAN in the perfect crystal": "leaves holes in a band"}, "0": {"r²SCAN at the core": "leaves holes in a band", "r²SCAN in the perfect crystal": "leaves holes in a band"}, "−1": {"r²SCAN at the core": "4 Si at 1.98–2.03 Å, 0.0 μB", "r²SCAN in the perfect crystal": "4 Si at 2.08 Å, 0.0 μB", "binding_eV": {"r²SCAN": 0.71, "HSE06": 0.71}}}, "charge_levels": {"about": "Transitions between the charges that count, in eV above the perfect crystal's valence edge, so with no shallow, hydrogen-like ones. HSE06 has only the charges that r²SCAN makes stable in or near its gap, at the core or in the crystal. The core's are given only within the window in which the clean core stays neutral, as judged by the clean array's bands and by opening a bond to trap two carriers.", "r²SCAN": {"crystal's_gap": 0.77, "in_the_perfect_crystal": "none found", "window": [0.16, 0.42], "at_the_core": "none found", "binding_eV_with_the_Fermi_level_at_the_window's_ends": [0.71, 0.71]}, "HSE06": {"crystal's_gap": 1.15, "in_the_perfect_crystal": "none found", "window": [0.19, 0.8], "at_the_core": "none found", "binding_eV_with_the_Fermi_level_at_the_window's_ends": [0.71, 0.71]}}, "by_place": {"about": "r²SCAN's binding at each unlike place that it relaxed, with the charge −1 there and in the perfect crystal.", "columns": ["x from the core's middle (Å)", "y", "the clean site's volume (% over the crystal's)", "nearest atoms", "binding (eV)"], "rows": [[3.0, 0.7, -11.9, "4 Si at 1.98–2.03 Å", 0.71], [3.0, -1.5, -11.2, "4 Si at 1.98–2.03 Å", 0.68], [3.9, 1.5, -6.3, "4 Si at 2.00–2.03 Å", 0.64], [8.1, 10.1, 0.0, "4 Si at 2.06–2.09 Å", -0.01, "between the dislocations"], [0.2, -0.4, -2.9, "4 Si at 2.04–2.15 Å", -0.13], [-2.9, 2.4, 10.2, "4 Si at 2.09–2.30 Å", -0.66]]}, "structures_in_r²SCAN": {"about": "Of the main states. Atoms are given in Å from the guest, with z along the line, and at the core y normal to {111}. The crystal's nearest neighbours are 2.36 Å apart. A Löwdin charge depends on its basis, and suits only a comparison of the two places.", "clean_core": {"period_ang": 3.85, "in_7.70_ang_of_line": {"rings_of_3_4_5_or_7_atoms": {"5": 4, "7": 6}, "atoms_without_their_four_usual_neighbours": {}}, "shortest_and_longest_bonds_ang": {"Si–Si": [2.26, 2.54]}, "least_and_greatest_bond_angle_deg": [86, 133]}, "at_the_core": {"ang_from_the_core's_middle": 3.1, "side": "the extra half-plane's (compressed)", "clean_site's_Voronoi_volume_percent_over_the_crystal's": -11.9, "clean_site's_neighbours": {"Si": 4}, "electron's_potential_energy_at_the_clean_site_over_the_far_atoms'_eV": 0.53, "nearest_atoms": "4 Si at 1.98–2.03 Å", "ang_off_its_site": 0.04, "host_atoms_that_moved_over_0.3_bonds": 0, "Lowdin_charge_e": -0.84, "moment_added_to_the_cell_muB": 0.0, "charge_correction_eV": 0.06, "atoms": ["B 0.00 0.00 0.00", "Si 0.06 -1.98 0.05", "Si 0.84 0.71 -1.66", "Si -1.99 0.23 -0.09", "Si 0.84 0.71 1.70", "Si -2.80 -1.00 1.70", "Si -1.12 -2.67 -1.84", "Si -1.13 -2.67 1.93", "Si -2.46 2.50 0.23", "Si 3.05 0.06 -1.79", "Si 0.80 3.03 -1.68", "Si -2.78 -1.01 -2.07", "Si 3.04 0.06 2.02", "Si 2.10 -3.01 0.13", "Si -0.39 3.68 0.23", "Si 0.00 0.05 3.75", "Si 0.00 0.04 -3.76", "Si 0.80 3.01 2.11", "Si 4.11 0.85 0.12"]}, "in_the_perfect_crystal": {"nearest_atoms": "4 Si at 2.08 Å", "ang_off_its_site": 0.0, "host_atoms_that_moved_over_0.3_bonds": 0, "Lowdin_charge_e": -0.76, "moment_added_to_the_cell_muB": 0.0, "charge_correction_eV": 0.06, "atoms": ["B 0.00 0.00 0.00", "Si -1.96 -0.69 0.00", "Si 0.00 2.08 0.00", "Si 0.98 -0.69 1.70", "Si 0.98 -0.69 -1.70", "Si -2.19 -3.07 0.00", "Si -1.08 3.08 1.87", "Si -1.08 3.08 -1.87", "Si -3.27 -0.01 1.87", "Si -3.27 -0.01 -1.87", "Si 2.16 3.08 0.00", "Si 1.09 -3.07 1.90", "Si 3.26 -0.01 1.90", "Si 1.09 -3.07 -1.90", "Si 3.26 -0.01 -1.90", "Si 0.01 -0.01 3.78", "Si 0.01 -0.01 -3.78"]}}, "notes_on_the_results": {"doubts": ["Neutral B's stronger r²SCAN binding, of the Frank and Lomer dislocations, is 90% above the measured 0.55 eV."]}, "run_times": ["r²SCAN relaxation of the host alone in the dipole's cell, with a search for lower electronic states, in our DFT code (624 atoms): 403 s on 32 vCPUs (AMD EPYC).", "a search of a defect's sites and shapes, with the learned potential PET-MAD, 2 runs (576 to 624 atoms): 214 to 250 s each on 16 vCPUs (AMD EPYC).", "r²SCAN relaxation of the defect in the dipole's cell, with a search for lower electronic states, in our DFT code, 11 runs (624 atoms): 420 to 1,445 s each on 32 vCPUs (AMD EPYC).", "relaxations with a learned potential, and not DFT, 6 runs (576 to 624 atoms): 5 to 9 s each on one shared H100.", "HSE06 single point of the defect in the dipole's cell, with a search for lower electronic states, in our DFT code (624 atoms): 53 s on one H200.", "HSE06 single point of the host alone in the dipole's cell, with a search for lower electronic states, in our DFT code (624 atoms): 51 s on one H200.", "r²SCAN relaxation of carriers that the clean core traps, in the dipole's cell, with a search for lower electronic states, in our DFT code, 2 runs (624 atoms): 420 to 443 s each on 32 vCPUs (AMD EPYC).", "dielectric-dependent r²SCAN hybrid single point of the defect in the dipole's cell, with a search for lower electronic states, in our DFT code (624 atoms): 71 s on one H200.", "dielectric-dependent r²SCAN hybrid single point of the host alone in the dipole's cell, with a search for lower electronic states, in our DFT code (624 atoms): 70 s on one H100.", "r²SCAN relaxation of the host alone in the perfect supercell, with a search for lower electronic states, in our DFT code (576 atoms): 321 s on 32 vCPUs (AMD EPYC).", "r²SCAN relaxation of the defect in the perfect supercell, with a search for lower electronic states, in our DFT code, 3 runs (576 atoms): 310 to 708 s each on 32 vCPUs (AMD EPYC).", "HSE06 single point of the defect in the perfect supercell, with a search for lower electronic states, in our DFT code (576 atoms): 45 s on one H200.", "HSE06 single point of the host alone in the perfect supercell, with a search for lower electronic states, in our DFT code (576 atoms): 47 s on one H100.", "dielectric-dependent r²SCAN hybrid single point of the defect in the perfect supercell, with a search for lower electronic states, in our DFT code (576 atoms): 60 s on one H200.", "dielectric-dependent r²SCAN hybrid single point of the host alone in the perfect supercell, with a search for lower electronic states, in our DFT code (576 atoms): 56 s on one H200.", "HSE06 single point of the defect in the dipole's cell, with a search for lower electronic states, in our DFT code (624 atoms): 55 s on one H100."]}